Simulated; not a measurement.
{"material": "amorphous MgO on GaSb", "family": "amorphous insulators on silicon, germanium and other cubic channels", "design": {"channel": "GaSb", "host": "Mg", "guest": null, "share": 0.3, "nitrogen": 0}, "what": "one periodic stack of amorphous MgO and GaSb(001), with two interfaces", "formula": "Ga48Mg99O111Sb40", "method": "A stack is periodic, with two abrupt interfaces on GaSb(001), and has no native oxide, interlayer, hydrogen or fixed charge. Both of the channel's faces end in Ga. The insulator has just enough extra anions to take the electrons of the faces' cut bonds. The insulator was melted and quenched between the faces by the learned potential PET-MAD, with every mass set to 25 u, under restraints that keep the channel whole, its back bonds free of anions, the anions apart and the film unpolarised. Then r²SCAN relaxed it for up to about eight steps at one k-point, with the channel's inner planes held, and lined up the two sides by the potentials at their atoms. The insulator's edges are medians over 6 cells of the glass alone, which PET-MAD quenched and r²SCAN relaxed. They are from PBE0 with 1/ε∞ of exact exchange, in one snapshot of PET-MAD's zero-point and 300 K vibrations. The channel's edges are HSE06's at r²SCAN's lattice, with the valence edge raised as spin–orbit coupling raises r²SCAN's. The code is our DFT code, but for the channel's lattice and spin–orbit shift and the glass's ε∞, which are VASP's.", "check_against_measurements": {"summary": "This method failed its check, against internal photoemission from one group on 12 channels and photoemission from seven groups on silicon. Between channels, a change in the insulator's conduction edge over the channel's valence edge was 0.68 eV off (root mean square), where 0.5 was allowed and predicting no change gives 0.70. A change of insulator was 0.69 eV off for electrons, against 0.64, and 0.87 for holes, against 0.92. Without silica, both were about twice as far off as predicting no change. Against internal photoemission, the conduction edges of insulators other than silica lay 0.5 eV too low on silicon, on average, and 0.5 eV too high on germanium. Barriers for holes were 0.7 eV too high on average, and Al₂O₃'s and HfO₂'s on silicon 0.9 to 2.3 eV too high. Nine of the alloy channels weren't compared, SiGe among them. The channel's gap, which the barrier for electrons subtracts, is unchecked, as are the density, the permittivity and the bonds.", "properties": {}}, "caveats": ["The potential feels no long-range field, and it sets where the ions near the interface end up, and so the interface's dipole. Melting eight pairs again in r²SCAN moved their mean barriers by up to 0.7 eV, and the standard errors leave that out.", "A stack has a gap if r²SCAN gives it over 0.3 eV at its one k-point. The others are averaged in, and the mean is unsound if they are the majority.", "By our own rule, a cell is partly crystallised if its cations' strongest Bragg peak is over half a perfect crystal's. Glassy ones have 0.15 to 0.4 of it, and some lie between.", "The hybrid's gaps of these glasses can miss those of real films by about 2 eV either way. Silica's is 9.9 eV against a measured 8.9 (Afanas'ev and Stesmans, 2000)."], "this_stack": {"electron_barrier_ev": 1.844, "hole_barrier_ev": 3.3, "r2scan_gap_at_one_k_point_ev": 1.0}, "mean_of_all_stacks": {"electron_barrier_ev": 1.693, "hole_barrier_ev": 3.451, "percent_with_a_gap": 100.0}, "partly_crystallised": false, "strongest_bragg_peak_of_the_cations": 0.212, "mean_atom_of_the_channel_faces": {"bonds_to_insulator_anions": 2.0, "bonds_to_insulator_cations": 0.625, "bonds_along_the_face": 0.0, "share_with_under_four_bonds": 0.0}, "largest_force_left_ev_angstrom": 0.154, "quench_ps": 14.4, "structure_from_learned_potential": {"lattice_angstrom": [[12.272, 0.0, 0.0], [0.0, 12.272, 0.0], [0.0, 0.0, 34.184]], "sites_fractional": [["Ga", 0.9967, 0.9675, 0.4477], ["Ga", 0.2601, 0.2989, 0.4425], ["Ga", 0.0011, 0.5459, 0.449], ["Ga", 0.2273, 0.7318, 0.4474], ["Ga", 0.5561, 0.038, 0.4639], ["Ga", 0.7879, 0.2127, 0.4564], ["Ga", 0.465, 0.4952, 0.4422], ["Ga", 0.7967, 0.7772, 0.4485], ["Sb", 0.1103, 0.395, 0.4026], ["Sb", 0.3809, 0.1261, 0.4127], ["Sb", 0.132, 0.8723, 0.4006], ["Sb", 0.3672, 0.6351, 0.3994], ["Sb", 0.6375, 0.3745, 0.4129], ["Sb", 0.8913, 0.1134, 0.4016], ["Sb", 0.6298, 0.883, 0.4123], ["Sb", 0.8713, 0.634, 0.3984], ["Ga", 0.0036, 0.2533, 0.3585], ["Ga", 0.258, 0.007, 0.3603], ["Ga", 0.0036, 0.7523, 0.3566], ["Ga", 0.2473, 0.5013, 0.3571], ["Ga", 0.5091, 0.2574, 0.3633], ["Ga", 0.7477, 0.999, 0.3602], ["Ga", 0.506, 0.7588, 0.3604], ["Ga", 0.7427, 0.4947, 0.3602], ["Sb", 0.125, 0.125, 0.3141], ["Sb", 0.375, 0.375, 0.3141], ["Sb", 0.125, 0.625, 0.3141], ["Sb", 0.375, 0.875, 0.3141], ["Sb", 0.625, 0.125, 0.3141], ["Sb", 0.875, 0.375, 0.3141], ["Sb", 0.625, 0.625, 0.3141], ["Sb", 0.875, 0.875, 0.3141], ["Ga", 0.0, 0.0, 0.2692], ["Ga", 0.25, 0.25, 0.2692], ["Ga", 0.0, 0.5, 0.2692], ["Ga", 0.25, 0.75, 0.2692], ["Ga", 0.5, 0.0, 0.2692], ["Ga", 0.75, 0.25, 0.2692], ["Ga", 0.5, 0.5, 0.2692], ["Ga", 0.75, 0.75, 0.2692], ["Sb", 0.125, 0.375, 0.2244], ["Sb", 0.375, 0.125, 0.2244], ["Sb", 0.125, 0.875, 0.2244], ["Sb", 0.375, 0.625, 0.2244], ["Sb", 0.625, 0.375, 0.2244], ["Sb", 0.875, 0.125, 0.2244], ["Sb", 0.625, 0.875, 0.2244], ["Sb", 0.875, 0.625, 0.2244], ["Ga", 0.0, 0.25, 0.1795], ["Ga", 0.25, 0.0, 0.1795], ["Ga", 0.0, 0.75, 0.1795], ["Ga", 0.25, 0.5, 0.1795], ["Ga", 0.5, 0.25, 0.1795], ["Ga", 0.75, 0.0, 0.1795], ["Ga", 0.5, 0.75, 0.1795], ["Ga", 0.75, 0.5, 0.1795], ["Sb", 0.125, 0.125, 0.1346], ["Sb", 0.375, 0.375, 0.1346], ["Sb", 0.125, 0.625, 0.1346], ["Sb", 0.375, 0.875, 0.1346], ["Sb", 0.625, 0.125, 0.1346], ["Sb", 0.875, 0.375, 0.1346], ["Sb", 0.625, 0.625, 0.1346], ["Sb", 0.875, 0.875, 0.1346], ["Ga", 0.0015, 1.0, 0.0906], ["Ga", 0.246, 0.2522, 0.0881], ["Ga", 0.003, 0.4998, 0.0865], ["Ga", 0.2519, 0.7474, 0.0888], ["Ga", 0.504, 0.998, 0.0883], ["Ga", 0.7531, 0.2445, 0.0891], ["Ga", 0.5006, 0.4996, 0.0915], ["Ga", 0.7567, 0.7426, 0.087], ["Sb", 0.1142, 0.3634, 0.0382], ["Sb", 0.386, 0.1377, 0.045], ["Sb", 0.1368, 0.8865, 0.0457], ["Sb", 0.3697, 0.6082, 0.0431], ["Sb", 0.6331, 0.3844, 0.0474], ["Sb", 0.867, 0.1055, 0.0438], ["Sb", 0.611, 0.8516, 0.0427], ["Sb", 0.8954, 0.6334, 0.0384], ["Ga", 0.0071, 0.2023, 0.9952], ["Ga", 0.2468, 0.032, 0.0017], ["Ga", 0.0024, 0.801, 0.9945], ["Ga", 0.2637, 0.4683, 0.9951], ["Ga", 0.4834, 0.2967, 0.0031], ["Ga", 0.7586, 0.9443, 0.0001], ["Ga", 0.5255, 0.6829, 0.9974], ["Ga", 0.7461, 0.5149, 0.0005], ["Mg", 0.4927, 0.5395, 0.7169], ["Mg", 0.0369, 0.058, 0.705], ["Mg", 0.1767, 0.0736, 0.5805], ["O", 0.8353, 0.437, 0.5609], ["O", 0.5719, 0.3854, 0.881], ["Mg", 0.3166, 0.9805, 0.7006], ["O", 0.0107, 0.1024, 0.5622], ["O", 0.8532, 0.0224, 0.89], ["Mg", 0.9999, 0.9438, 0.5756], ["O", 0.17, 0.5339, 0.5441], ["Mg", 0.2033, 0.8727, 0.9281], ["O", 0.7145, 0.5809, 0.8772], ["O", 0.1303, 0.4047, 0.8639], ["O", 0.4039, 0.3348, 0.8207], ["O", 0.8694, 0.2495, 0.6255], ["Mg", 0.6805, 0.6032, 0.7716], ["O", 0.5591, 0.3308, 0.5326], ["Mg", 0.642, 0.1814, 0.7823], ["O", 0.642, 0.0496, 0.7463], ["Mg", 0.0585, 0.7387, 0.7303], ["O", 0.9714, 0.8729, 0.6248], ["O", 0.5201, 0.0403, 0.5173], ["Mg", 0.8592, 0.7626, 0.9205], ["Mg", 0.8075, 0.3254, 0.7729], ["Mg", 0.6623, 0.337, 0.9254], ["O", 0.9368, 0.5297, 0.8337], ["O", 0.4974, 0.6644, 0.9435], ["Mg", 0.9744, 0.6591, 0.8592], ["O", 0.0879, 0.0275, 0.4853], ["Mg", 0.4886, 0.7017, 0.8036], ["O", 0.6981, 0.1935, 0.8975], ["O", 0.5191, 0.7683, 0.8562], ["Mg", 0.2328, 0.0984, 0.4824], ["O", 0.3554, 0.6722, 0.579], ["Mg", 0.4593, 0.4627, 0.8521], ["O", 0.6973, 0.7801, 0.9137], ["Mg", 0.0411, 0.1731, 0.5107], ["Mg", 0.9498, 0.5073, 0.7801], ["Mg", 0.3719, 0.2774, 0.7256], ["Mg", 0.7077, 0.2052, 0.6161], ["Mg", 0.1887, 0.3791, 0.5257], ["Mg", 0.9785, 0.9386, 0.8697], ["O", 0.9937, 0.2148, 0.8556], ["O", 0.1662, 0.2029, 0.6114], ["Mg", 0.8797, 0.0394, 0.945], ["O", 0.2844, 0.0068, 0.9487], ["Mg", 0.1365, 0.5924, 0.6532], ["Mg", 0.2888, 0.2948, 0.602], ["Mg", 0.1069, 0.8948, 0.6549], ["O", 0.0909, 0.7807, 0.9518], ["Mg", 0.2158, 0.119, 0.7738], ["O", 0.8266, 0.707, 0.5778], ["Mg", 0.5585, 0.9046, 0.5544], ["O", 0.3283, 0.7826, 0.9127], ["Mg", 0.8025, 0.0503, 0.7463], ["O", 0.3255, 0.7337, 0.807], ["O", 0.1338, 0.674, 0.8649], ["Mg", 0.6785, 0.4176, 0.5534], ["Mg", 0.3998, 0.7044, 0.5252], ["O", 0.3386, 0.0419, 0.7539], ["Mg", 0.6179, 0.4868, 0.6408], ["Mg", 0.5294, 0.9506, 0.8428], ["Mg", 0.1259, 0.6637, 0.5175], ["O", 0.2087, 0.4625, 0.6251], ["O", 0.6026, 0.8738, 0.6865], ["Mg", 0.0394, 0.9322, 0.7736], ["Mg", 0.0681, 0.2701, 0.7438], ["O", 0.0132, 0.5969, 0.6169], ["Mg", 0.012, 0.2298, 0.5981], ["O", 0.1662, 0.9173, 0.5867], ["O", 0.447, 0.0226, 0.6727], ["O", 0.7712, 0.706, 0.495], ["O", 0.2337, 0.2508, 0.9133], ["O", 0.6881, 0.9307, 0.8378], ["O", 0.7809, 0.2923, 0.7157], ["Mg", 0.6025, 0.0303, 0.6911], ["O", 0.5307, 0.1154, 0.8182], ["O", 0.5465, 0.9635, 0.908], ["O", 0.3702, 0.3717, 0.9743], ["O", 0.2592, 0.7681, 0.5003], ["O", 0.6019, 0.6425, 0.6334], ["O", 0.9446, 0.9823, 0.8162], ["O", 0.4498, 0.1639, 0.8911], ["Mg", 0.8657, 0.2161, 0.8935], ["Mg", 0.818, 0.3958, 0.6147], ["O", 0.5035, 0.8771, 0.7773], ["Mg", 0.878, 0.8075, 0.5266], ["O", 0.6137, 0.1699, 0.6604], ["Mg", 0.1548, 0.1126, 0.9303], ["O", 0.7397, 0.4662, 0.949], ["Mg", 0.4042, 0.0655, 0.5585], ["O", 0.2309, 0.1499, 0.8294], ["Mg", 0.4374, 0.4128, 0.5135], ["Mg", 0.0756, 0.4789, 0.5858], ["Mg", 0.6522, 0.7018, 0.582], ["Mg", 0.4904, 0.0491, 0.7659], ["Mg", 0.872, 0.8836, 0.697], ["Mg", 0.5124, 0.8937, 0.636], ["Mg", 0.6535, 0.6141, 0.9299], ["Mg", 0.3088, 0.8211, 0.6039], ["O", 0.2642, 0.0483, 0.5331], ["O", 0.8136, 0.7635, 0.6644], ["O", 0.0515, 0.3371, 0.5549], ["O", 0.8512, 0.9367, 0.5569], ["O", 0.1791, 0.909, 0.8006], ["O", 0.1789, 0.031, 0.6756], ["Mg", 0.688, 0.731, 0.856], ["O", 0.4046, 0.7836, 0.6495], ["Mg", 0.3287, 0.8812, 0.7777], ["Mg", 0.0537, 0.748, 0.5993], ["O", 0.6645, 0.3303, 0.8044], ["Mg", 0.8419, 0.5074, 0.9037], ["Mg", 0.8681, 0.8109, 0.8034], ["O", 0.6022, 0.4387, 0.6963], ["Mg", 0.6154, 0.6513, 0.5031], ["Mg", 0.5242, 0.802, 0.9137], ["O", 0.9417, 0.5143, 0.4963], ["O", 0.5456, 0.2459, 0.9575], ["O", 0.4456, 0.4675, 0.6182], ["Mg", 0.3943, 0.2639, 0.9292], ["Mg", 0.6083, 0.1798, 0.5266], ["O", 0.4255, 0.9316, 0.5865], ["O", 0.9541, 0.181, 0.9447], ["O", 0.365, 0.3901, 0.463], ["O", 0.3641, 0.9569, 0.8535], ["Mg", 0.0992, 0.6421, 0.9253], ["Mg", 0.861, 0.6386, 0.6317], ["Mg", 0.453, 0.1602, 0.6474], ["Mg", 0.8425, 0.09, 0.547], ["O", 0.9424, 0.6235, 0.9168], ["O", 0.0421, 0.2228, 0.6903], ["O", 0.0161, 0.75, 0.7844], ["O", 0.8322, 0.3689, 0.8775], ["O", 0.1166, 0.636, 0.4614], ["Mg", 0.3008, 0.5237, 0.5802], ["Mg", 0.1606, 0.7484, 0.813], ["O", 0.8746, 0.0533, 0.6953], ["Mg", 0.7655, 0.4533, 0.7045], ["O", 0.1497, 0.6295, 0.7086], ["O", 0.178, 0.7509, 0.6399], ["Mg", 0.2791, 0.3794, 0.7881], ["Mg", 0.3862, 0.1776, 0.8377], ["Mg", 0.3493, 0.625, 0.923], ["Mg", 0.8832, 0.2105, 0.6813], ["O", 0.1962, 0.515, 0.788], ["Mg", 0.6695, 0.8772, 0.7776], ["Mg", 0.1482, 0.2472, 0.8633], ["O", 0.8034, 0.5034, 0.7563], ["Mg", 0.5819, 0.2327, 0.8602], ["O", 0.1793, 0.2509, 0.4882], ["Mg", 0.1808, 0.8966, 0.5276], ["O", 0.8058, 0.1522, 0.7921], ["O", 0.6548, 0.3599, 0.6074], ["Mg", 0.2874, 0.7293, 0.683], ["O", 0.3257, 0.8307, 0.7232], ["Mg", 0.4441, 0.6402, 0.6288], ["Mg", 0.8007, 0.0374, 0.835], ["Mg", 0.9736, 0.3785, 0.8458], ["O", 0.7219, 0.0216, 0.9563], ["O", 0.0436, 0.7874, 0.541], ["Mg", 0.2265, 0.4149, 0.9092], ["O", 0.0348, 0.8857, 0.7119], ["O", 0.0596, 0.1026, 0.7605], ["O", 0.3327, 0.5168, 0.88], ["O", 0.8979, 0.7972, 0.864], ["O", 0.4781, 0.5634, 0.4915], ["Mg", 0.3586, 0.7945, 0.8582], ["O", 0.2175, 0.5395, 0.9483], ["O", 0.5771, 0.6717, 0.7293], ["O", 0.8975, 0.874, 0.47], ["O", 0.5428, 0.7688, 0.5278], ["O", 0.8863, 0.2255, 0.4994], ["Mg", 0.2117, 0.9985, 0.8459], ["Mg", 0.8229, 0.587, 0.5365], ["Mg", 0.9246, 0.3742, 0.5221], ["O", 0.8202, 0.8929, 0.754], ["Mg", 0.2639, 0.5548, 0.7389], ["O", 0.794, 0.5062, 0.6526], ["O", 0.3301, 0.3801, 0.554], ["Mg", 0.3402, 0.4396, 0.6605], ["Mg", 0.6627, 0.7306, 0.6773], ["Mg", 0.1863, 0.1921, 0.6676], ["O", 0.6628, 0.5698, 0.5471], ["O", 0.7112, 0.1485, 0.5652], ["O", 0.6656, 0.1425, 0.4739], ["Mg", 0.6993, 0.4389, 0.8487], ["O", 0.6453, 0.8598, 0.5999], ["O", 0.3853, 0.4356, 0.7434], ["O", 0.1269, 0.1135, 0.9864], ["O", 0.7204, 0.7325, 0.7999], ["Mg", 0.8075, 0.8537, 0.6081], ["O", 0.5199, 0.242, 0.7445], ["Mg", 0.3971, 0.0165, 0.9064], ["Mg", 0.6021, 0.1101, 0.9325], ["O", 0.5439, 0.5405, 0.8027], ["O", 0.1218, 0.982, 0.8932], ["Mg", 0.5177, 0.3804, 0.781], ["Mg", 0.4881, 0.8107, 0.7197], ["Mg", 0.1988, 0.5384, 0.8441], ["Mg", 0.709, 0.9391, 0.9001], ["O", 0.8842, 0.8785, 0.9698], ["O", 0.3595, 0.582, 0.686], ["O", 0.6653, 0.6382, 0.9889], ["O", 0.3362, 0.2738, 0.6678], ["Mg", 0.6231, 0.2793, 0.7023], ["O", 0.4214, 0.1973, 0.5931], ["O", 0.9683, 0.3408, 0.7813], ["Mg", 0.4992, 0.3384, 0.5872], ["Mg", 0.9667, 0.1479, 0.8054], ["O", 0.227, 0.2672, 0.7507]]}, "structure_after_r2scan": {"lattice_angstrom": [[12.272, 0.0, 0.0], [0.0, 12.272, 0.0], [0.0, 0.0, 34.184]], "sites_fractional": [["Ga", 0.9916, 0.9654, 0.4476], ["Ga", 0.257, 0.2955, 0.4424], ["Ga", 0.9971, 0.5411, 0.4491], ["Ga", 0.2225, 0.7268, 0.4469], ["Ga", 0.546, 0.0378, 0.4638], ["Ga", 0.7773, 0.2121, 0.4563], ["Ga", 0.4605, 0.4927, 0.4426], ["Ga", 0.7901, 0.7764, 0.447], ["Sb", 0.1094, 0.3932, 0.4024], ["Sb", 0.3793, 0.126, 0.4126], ["Sb", 0.1295, 0.8709, 0.401], ["Sb", 0.3659, 0.6333, 0.3993], ["Sb", 0.6362, 0.376, 0.4141], ["Sb", 0.8876, 0.1137, 0.4025], ["Sb", 0.6257, 0.8844, 0.4124], ["Sb", 0.8706, 0.6339, 0.3983], ["Ga", 0.0017, 0.2514, 0.3586], ["Ga", 0.257, 0.0051, 0.3607], ["Ga", 0.003, 0.7512, 0.3564], ["Ga", 0.2459, 0.5003, 0.3568], ["Ga", 0.5089, 0.2568, 0.3637], ["Ga", 0.7467, 0.9986, 0.3602], ["Ga", 0.5056, 0.7589, 0.3604], ["Ga", 0.7431, 0.4946, 0.3603], ["Sb", 0.125, 0.125, 0.3141], ["Sb", 0.375, 0.375, 0.3141], ["Sb", 0.125, 0.625, 0.3141], ["Sb", 0.375, 0.875, 0.3141], ["Sb", 0.625, 0.125, 0.3141], ["Sb", 0.875, 0.375, 0.3141], ["Sb", 0.625, 0.625, 0.3141], ["Sb", 0.875, 0.875, 0.3141], ["Ga", 0.0, 0.0, 0.2692], ["Ga", 0.25, 0.25, 0.2692], ["Ga", 0.0, 0.5, 0.2692], ["Ga", 0.25, 0.75, 0.2692], ["Ga", 0.5, 0.0, 0.2692], ["Ga", 0.75, 0.25, 0.2692], ["Ga", 0.5, 0.5, 0.2692], ["Ga", 0.75, 0.75, 0.2692], ["Sb", 0.125, 0.375, 0.2244], ["Sb", 0.375, 0.125, 0.2244], ["Sb", 0.125, 0.875, 0.2244], ["Sb", 0.375, 0.625, 0.2244], ["Sb", 0.625, 0.375, 0.2244], ["Sb", 0.875, 0.125, 0.2244], ["Sb", 0.625, 0.875, 0.2244], ["Sb", 0.875, 0.625, 0.2244], ["Ga", 0.0, 0.25, 0.1795], ["Ga", 0.25, 0.0, 0.1795], ["Ga", 0.0, 0.75, 0.1795], ["Ga", 0.25, 0.5, 0.1795], ["Ga", 0.5, 0.25, 0.1795], ["Ga", 0.75, 0.0, 0.1795], ["Ga", 0.5, 0.75, 0.1795], ["Ga", 0.75, 0.5, 0.1795], ["Sb", 0.125, 0.125, 0.1346], ["Sb", 0.375, 0.375, 0.1346], ["Sb", 0.125, 0.625, 0.1346], ["Sb", 0.375, 0.875, 0.1346], ["Sb", 0.625, 0.125, 0.1346], ["Sb", 0.875, 0.375, 0.1346], ["Sb", 0.625, 0.625, 0.1346], ["Sb", 0.875, 0.875, 0.1346], ["Ga", 0.0011, 0.0, 0.0909], ["Ga", 0.2465, 0.2502, 0.0881], ["Ga", 0.0051, 0.4974, 0.0863], ["Ga", 0.2518, 0.7464, 0.0889], ["Ga", 0.5028, 0.998, 0.0882], ["Ga", 0.7531, 0.2433, 0.0894], ["Ga", 0.5005, 0.4992, 0.0913], ["Ga", 0.7563, 0.741, 0.0875], ["Sb", 0.1116, 0.3554, 0.0384], ["Sb", 0.3837, 0.1344, 0.0444], ["Sb", 0.1335, 0.8833, 0.0466], ["Sb", 0.3643, 0.6037, 0.0437], ["Sb", 0.6312, 0.3799, 0.0482], ["Sb", 0.8617, 0.1002, 0.0449], ["Sb", 0.6064, 0.847, 0.0443], ["Sb", 0.8928, 0.6297, 0.0393], ["Ga", 0.0002, 0.1934, 0.9955], ["Ga", 0.2408, 0.0272, 0.0025], ["Ga", 0.9977, 0.7941, 0.9966], ["Ga", 0.2639, 0.4573, 0.9963], ["Ga", 0.4853, 0.2898, 0.0027], ["Ga", 0.7525, 0.9374, 0.0015], ["Ga", 0.5217, 0.6783, 0.9996], ["Ga", 0.7443, 0.5094, 0.0017], ["Mg", 0.4765, 0.535, 0.7185], ["Mg", 0.024, 0.0556, 0.7069], ["Mg", 0.1689, 0.0677, 0.5804], ["O", 0.8318, 0.4338, 0.5628], ["O", 0.5502, 0.3643, 0.887], ["Mg", 0.302, 0.975, 0.7031], ["O", 0.0018, 0.0975, 0.562], ["O", 0.847, 0.01, 0.8915], ["Mg", 0.9942, 0.9377, 0.5725], ["O", 0.1542, 0.5305, 0.5437], ["Mg", 0.1979, 0.8611, 0.9291], ["O", 0.6959, 0.5687, 0.8802], ["O", 0.1157, 0.3945, 0.8657], ["O", 0.3875, 0.3269, 0.8235], ["O", 0.8595, 0.2442, 0.627], ["Mg", 0.6596, 0.5912, 0.7773], ["O", 0.5504, 0.327, 0.5335], ["Mg", 0.6277, 0.1752, 0.7822], ["O", 0.6241, 0.0507, 0.7452], ["Mg", 0.0447, 0.7281, 0.7329], ["O", 0.9663, 0.872, 0.6227], ["O", 0.513, 0.0356, 0.5176], ["Mg", 0.8516, 0.7574, 0.9224], ["Mg", 0.7955, 0.3241, 0.7749], ["Mg", 0.6759, 0.3267, 0.9237], ["O", 0.9122, 0.5201, 0.8415], ["O", 0.491, 0.6538, 0.9464], ["Mg", 0.9685, 0.6516, 0.8634], ["O", 0.0824, 0.0229, 0.4862], ["Mg", 0.4707, 0.676, 0.8047], ["O", 0.6923, 0.1726, 0.8961], ["O", 0.5085, 0.7543, 0.8568], ["Mg", 0.2253, 0.0987, 0.482], ["O", 0.3408, 0.6673, 0.5765], ["Mg", 0.4462, 0.4491, 0.8558], ["O", 0.6898, 0.7703, 0.9155], ["Mg", 0.033, 0.1706, 0.5111], ["Mg", 0.908, 0.5595, 0.7883], ["Mg", 0.3597, 0.2838, 0.7267], ["Mg", 0.6963, 0.2023, 0.6171], ["Mg", 0.1761, 0.3779, 0.5244], ["Mg", 0.9729, 0.9322, 0.8702], ["O", 0.9803, 0.2034, 0.8571], ["O", 0.1562, 0.1959, 0.6122], ["Mg", 0.8709, 0.0306, 0.9461], ["O", 0.2792, 0.9936, 0.9506], ["Mg", 0.1232, 0.5899, 0.6537], ["Mg", 0.2754, 0.2911, 0.6004], ["Mg", 0.0916, 0.8872, 0.6578], ["O", 0.0876, 0.7711, 0.9549], ["Mg", 0.209, 0.1239, 0.7752], ["O", 0.8158, 0.7033, 0.5765], ["Mg", 0.552, 0.9006, 0.5573], ["O", 0.3228, 0.7691, 0.9145], ["Mg", 0.7823, 0.0392, 0.7479], ["O", 0.3164, 0.7221, 0.8083], ["O", 0.1263, 0.6605, 0.8682], ["Mg", 0.6733, 0.4114, 0.5537], ["Mg", 0.3956, 0.7003, 0.5244], ["O", 0.3224, 0.0313, 0.7568], ["Mg", 0.6115, 0.4862, 0.6418], ["Mg", 0.5178, 0.9386, 0.8426], ["Mg", 0.1219, 0.6638, 0.5175], ["O", 0.1939, 0.4601, 0.6243], ["O", 0.5777, 0.8695, 0.6882], ["Mg", 0.0356, 0.9377, 0.7748], ["Mg", 0.0562, 0.2684, 0.7456], ["O", 0.0009, 0.595, 0.617], ["Mg", 0.002, 0.2237, 0.5983], ["O", 0.161, 0.9103, 0.5832], ["O", 0.4266, 0.0245, 0.6729], ["O", 0.7642, 0.7034, 0.4933], ["O", 0.225, 0.2397, 0.9131], ["O", 0.679, 0.9188, 0.8392], ["O", 0.7682, 0.2928, 0.7171], ["Mg", 0.5828, 0.029, 0.6918], ["O", 0.5175, 0.1075, 0.8191], ["O", 0.537, 0.9513, 0.9095], ["O", 0.3755, 0.3692, 0.9743], ["O", 0.255, 0.7667, 0.4995], ["O", 0.5923, 0.6377, 0.629], ["O", 0.9326, 0.9698, 0.8161], ["O", 0.4461, 0.1542, 0.8935], ["Mg", 0.8571, 0.2025, 0.8944], ["Mg", 0.8098, 0.3917, 0.6165], ["O", 0.4935, 0.8773, 0.7809], ["Mg", 0.8697, 0.8034, 0.5247], ["O", 0.5989, 0.1694, 0.6612], ["Mg", 0.1606, 0.1008, 0.9306], ["O", 0.7357, 0.4622, 0.9508], ["Mg", 0.3966, 0.0646, 0.5584], ["O", 0.2201, 0.137, 0.8313], ["Mg", 0.4292, 0.4101, 0.5138], ["Mg", 0.0604, 0.4758, 0.5852], ["Mg", 0.6434, 0.6952, 0.5774], ["Mg", 0.4762, 0.0385, 0.7682], ["Mg", 0.8569, 0.8769, 0.7003], ["Mg", 0.4809, 0.8998, 0.6384], ["Mg", 0.648, 0.6055, 0.9333], ["Mg", 0.2944, 0.8155, 0.6018], ["O", 0.2576, 0.0506, 0.5327], ["O", 0.8051, 0.7673, 0.6618], ["O", 0.0429, 0.3293, 0.5544], ["O", 0.842, 0.9328, 0.5554], ["O", 0.1611, 0.8814, 0.8027], ["O", 0.1637, 0.0243, 0.6777], ["Mg", 0.6736, 0.7165, 0.8584], ["O", 0.39, 0.7755, 0.6463], ["Mg", 0.3147, 0.8689, 0.7794], ["Mg", 0.0459, 0.7449, 0.5987], ["O", 0.6502, 0.3177, 0.8081], ["Mg", 0.8336, 0.5024, 0.9004], ["Mg", 0.8603, 0.8085, 0.8067], ["O", 0.5907, 0.4415, 0.6971], ["Mg", 0.6098, 0.6472, 0.5011], ["Mg", 0.512, 0.7905, 0.9147], ["O", 0.9305, 0.5062, 0.495], ["O", 0.5561, 0.2421, 0.9589], ["O", 0.4315, 0.4646, 0.6171], ["Mg", 0.4264, 0.2852, 0.9237], ["Mg", 0.6, 0.1762, 0.5268], ["O", 0.4157, 0.9301, 0.5863], ["O", 0.9353, 0.1759, 0.9473], ["O", 0.3631, 0.3855, 0.4626], ["O", 0.3532, 0.945, 0.8553], ["Mg", 0.09, 0.6308, 0.929], ["Mg", 0.8489, 0.6353, 0.6312], ["Mg", 0.4378, 0.1633, 0.6486], ["Mg", 0.8331, 0.0872, 0.5466], ["O", 0.9322, 0.617, 0.9202], ["O", 0.0305, 0.2189, 0.6923], ["O", 0.9907, 0.7038, 0.7859], ["O", 0.808, 0.3552, 0.8818], ["O", 0.1119, 0.6322, 0.4619], ["Mg", 0.2859, 0.5195, 0.5789], ["Mg", 0.1523, 0.7164, 0.8124], ["O", 0.8629, 0.0479, 0.6984], ["Mg", 0.7535, 0.4537, 0.7067], ["O", 0.1388, 0.6245, 0.7095], ["O", 0.1651, 0.7476, 0.6406], ["Mg", 0.2687, 0.3824, 0.7904], ["Mg", 0.3745, 0.1706, 0.841], ["Mg", 0.3416, 0.6129, 0.9262], ["Mg", 0.8703, 0.2067, 0.6834], ["O", 0.195, 0.5244, 0.7928], ["Mg", 0.6583, 0.8572, 0.7826], ["Mg", 0.1348, 0.2359, 0.8643], ["O", 0.7836, 0.4982, 0.7603], ["Mg", 0.579, 0.217, 0.8598], ["O", 0.1709, 0.2496, 0.4871], ["Mg", 0.1759, 0.8973, 0.5248], ["O", 0.7897, 0.1401, 0.7932], ["O", 0.6466, 0.3583, 0.6081], ["Mg", 0.28, 0.7243, 0.6825], ["O", 0.3181, 0.8232, 0.7239], ["Mg", 0.4341, 0.6353, 0.6253], ["Mg", 0.79, 0.0295, 0.8368], ["Mg", 0.9591, 0.3675, 0.8449], ["O", 0.7132, 0.0111, 0.9576], ["O", 0.0335, 0.7837, 0.5399], ["Mg", 0.2129, 0.3986, 0.9122], ["O", 0.0202, 0.8769, 0.7159], ["O", 0.0544, 0.0972, 0.7623], ["O", 0.3227, 0.501, 0.8847], ["O", 0.8961, 0.7902, 0.8665], ["O", 0.4681, 0.5634, 0.4917], ["Mg", 0.3482, 0.7833, 0.8594], ["O", 0.2076, 0.527, 0.9512], ["O", 0.5317, 0.6592, 0.7484], ["O", 0.8909, 0.8721, 0.469], ["O", 0.5421, 0.7607, 0.5318], ["O", 0.8748, 0.2199, 0.5002], ["Mg", 0.2016, 0.9834, 0.8455], ["Mg", 0.8175, 0.5813, 0.5351], ["Mg", 0.9149, 0.3683, 0.5224], ["O", 0.8005, 0.8819, 0.7557], ["Mg", 0.2548, 0.5556, 0.7409], ["O", 0.785, 0.5033, 0.6541], ["O", 0.3166, 0.377, 0.5527], ["Mg", 0.325, 0.4385, 0.6588], ["Mg", 0.6497, 0.7649, 0.6566], ["Mg", 0.1738, 0.1869, 0.6683], ["O", 0.6585, 0.5611, 0.5435], ["O", 0.7012, 0.1433, 0.5662], ["O", 0.6556, 0.1412, 0.4739], ["Mg", 0.6716, 0.4339, 0.85], ["O", 0.6374, 0.8521, 0.6049], ["O", 0.3752, 0.4368, 0.748], ["O", 0.1194, 0.1053, 0.9858], ["O", 0.722, 0.7151, 0.8036], ["Mg", 0.8062, 0.8518, 0.6058], ["O", 0.5065, 0.2452, 0.7453], ["Mg", 0.3898, 0.0095, 0.9077], ["Mg", 0.5937, 0.1009, 0.9332], ["O", 0.5414, 0.5189, 0.8134], ["O", 0.1167, 0.9717, 0.8942], ["Mg", 0.5043, 0.3716, 0.7845], ["Mg", 0.4804, 0.8007, 0.7264], ["Mg", 0.1917, 0.5255, 0.8493], ["Mg", 0.6988, 0.9294, 0.9012], ["O", 0.8788, 0.8718, 0.9727], ["O", 0.3474, 0.5755, 0.6866], ["O", 0.6614, 0.6331, 0.9925], ["O", 0.3224, 0.2746, 0.6693], ["Mg", 0.6108, 0.2792, 0.7033], ["O", 0.4099, 0.1962, 0.5938], ["O", 0.9538, 0.3157, 0.7858], ["Mg", 0.4903, 0.3361, 0.5879], ["Mg", 0.9509, 0.1498, 0.8046], ["O", 0.2156, 0.2709, 0.7531]]}, "definitions": "The barrier for holes is the channel's valence edge less the insulator's, and that for electrons is the insulator's conduction edge less the channel's. By our own rule, the glass's valence edge passes over one filled level for every 20 anions, which in oxides usually puts it 0.2 to 0.7 eV under the highest, and with nitrogen can put it further. Its conduction edge passes over up to as many empty levels that are spread over fewer than ten atoms.", "run_times": ["r²SCAN and HSE06 on the channel's crystal in our DFT code (8 atoms): 64 s on 16 vCPUs (AMD EPYC).", "melt, quench and vibrations of the glass with PET-MAD, 6 runs (132 atoms): 2,167 to 2,276 s each on 4 vCPUs (AMD EPYC).", "r²SCAN relaxation of the glass in our DFT code, 6 runs (132 atoms): 111 to 925 s each on 16 vCPUs (AMD EPYC, Intel Xeon).", "levels of the glass in our DFT code, once with HSE06 and twice with dielectric-dependent PBE0, 6 runs (132 atoms): 323 to 548 s each on 16 vCPUs (AMD EPYC).", "melt and quench of the insulator on the channel with PET-MAD, 10 runs (298 atoms): 864 to 1,946 s each on 16 vCPUs (AMD EPYC, Intel Xeon).", "r²SCAN relaxation of the stack in our DFT code, 10 runs (298 atoms): 398 to 759 s each on 16 vCPUs (AMD EPYC, Intel Xeon)."]}